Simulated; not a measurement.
{"material": "amorphous Ba₀.₇Mg₀.₃O₁ on 4H-SiC", "family": "amorphous insulators on GaN and silicon carbide", "design": {"channel": "4H-SiC", "host": "Ba", "guest": "Mg", "share": 0.3, "nitrogen": 0}, "what": "one periodic stack of amorphous Ba₀.₇Mg₀.₃O₁ and 4H-SiC(0001), with two interfaces", "formula": "Ba32Mg14C120H24O58Si120", "method": "Quenched from the melt with the learned potential PET-MAD, and partly relaxed in r²SCAN with the channel's inner planes held. The barriers use this stack's line-up, HSE06 edges for the channel, and dielectric-dependent PBE0 edges for the vibrating glass. The channel is two mirrored halves, whose backs are capped with hydrogen and face each other across a gap.", "check_against_measurements": {"summary": "Barriers for holes were compared with 18 photoemission values from three groups, mostly of simple oxides on GaN. A change of insulator within one group's values was 0.63 eV off, against 1.03 eV for predicting no change, but among the metal oxides alone it was hardly better than predicting no change. Barriers for electrons failed the same check (1.6 eV off, no better than no change), and oxynitrides, the interface's own dipole and the other properties are unchecked.", "properties": {"barrier for holes": {"bar": "missed, with an error in a change of 0.63 eV, where 0.5 was allowed and predicting no change gives 1.03", "least_change_taken_as_resolved": "0.65 eV"}}, "failed": {"barrier for electrons": "an error in a change of 1.63 eV, against a bar of 0.50 and 1.60 for predicting no change"}}, "known_limit": "Against 12 measured cases on GaN and SiC, ten of this method's conduction edges were within about 0.8 eV, as often high as low. MgO's was about 3 eV too low, and that of an oxide of Al and Ti 1.5 eV too high. So a change in the barrier for electrons between insulators was no better than predicting none.", "caveats": ["By our own rule, a cell is partly crystallised if its cations' strongest Bragg peak is over half a perfect crystal's. Glassy ones have 0.15 to 0.4 of it, and some lie between.", "The hybrid's gaps of these glasses can miss those of real films by about 2 eV either way. Silica's is 9.9 eV against a measured 8.9 (Afanas'ev and Stesmans, 2000), and MgO's barriers on GaN are 2.3 eV for holes and 0.1 for electrons, against a measured 1.2 and 2.8 (Supardan and colleagues, 2019)."], "quench_ps": 13.8, "partly_crystallised": false, "strongest_bragg_peak_of_the_cations": 0.33, "barriers_ev": {"electrons": -0.687, "holes": 1.747}, "r2scan_gap_at_one_k_point_ev": 1.646, "largest_force_left_ev_angstrom": 0.166, "structure_from_learned_potential": {"lattice_angstrom": [[9.228, 5.328, 0.0], [-9.228, 5.328, 0.0], [0.0, 0.0, 51.857]], "sites_fractional": [["Si", 0.0039, 0.5098, 0.5292], ["Si", 0.169, 0.8389, 0.5289], ["Si", 0.9991, 0.9997, 0.5202], ["Si", 0.162, 0.334, 0.5308], ["Si", 0.3357, 0.6712, 0.531], ["Si", 0.3345, 0.1665, 0.5294], ["Si", 0.5005, 0.4957, 0.5295], ["Si", 0.6656, 0.8292, 0.5278], ["Si", 0.5001, 0.0029, 0.5313], ["Si", 0.6768, 0.3351, 0.5297], ["Si", 0.8288, 0.6655, 0.5272], ["Si", 0.8317, 0.1625, 0.5292], ["C", 0.1708, 0.6722, 0.5168], ["C", 0.3348, 0.0018, 0.5168], ["C", 0.1669, 0.1692, 0.5167], ["C", 0.3322, 0.4991, 0.5183], ["C", 0.5013, 0.8361, 0.5174], ["C", 0.5033, 0.3315, 0.5172], ["C", 0.6631, 0.6633, 0.5155], ["C", 0.8317, 0.998, 0.5154], ["C", 0.6673, 0.1649, 0.517], ["C", 0.8362, 0.5034, 0.5159], ["C", 0.9992, 0.8323, 0.5156], ["C", 0.9979, 0.3355, 0.5177], ["Si", 0.1681, 0.6677, 0.4804], ["Si", 0.3347, 0.0003, 0.4804], ["Si", 0.1679, 0.1685, 0.4794], ["Si", 0.3329, 0.5003, 0.481], ["Si", 0.4993, 0.8337, 0.4807], ["Si", 0.5011, 0.3329, 0.4806], ["Si", 0.6649, 0.6651, 0.4796], ["Si", 0.8319, 0.9998, 0.4789], ["Si", 0.6662, 0.1663, 0.4806], ["Si", 0.8334, 0.4998, 0.4799], ["Si", 0.0, 0.8321, 0.4789], ["Si", 0.9996, 0.3345, 0.4807], ["C", 0.1667, 0.5, 0.4679], ["C", 0.3333, 0.8333, 0.4679], ["C", 0.1667, 1.0, 0.4679], ["C", 0.3333, 0.3333, 0.4679], ["C", 0.5, 0.6667, 0.4679], ["C", 0.5, 0.1667, 0.4679], ["C", 0.6667, 0.5, 0.4679], ["C", 0.8333, 0.8333, 0.4679], ["C", 0.6667, 1.0, 0.4679], ["C", 0.8333, 0.3333, 0.4679], ["C", 0.0, 0.6667, 0.4679], ["C", 0.0, 0.1667, 0.4679], ["Si", 0.1667, 0.5, 0.4313], ["Si", 0.3333, 0.8333, 0.4313], ["Si", 0.1667, 1.0, 0.4313], ["Si", 0.3333, 0.3333, 0.4313], ["Si", 0.5, 0.6667, 0.4313], ["Si", 0.5, 0.1667, 0.4313], ["Si", 0.6667, 0.5, 0.4313], ["Si", 0.8333, 0.8333, 0.4313], ["Si", 0.6667, 1.0, 0.4313], ["Si", 0.8333, 0.3333, 0.4313], ["Si", 0.0, 0.6667, 0.4313], ["Si", 0.0, 0.1667, 0.4313], ["C", 0.1667, 0.6667, 0.4192], ["C", 0.3333, 0.0, 0.4192], ["C", 0.1667, 0.1667, 0.4192], ["C", 0.3333, 0.5, 0.4192], ["C", 0.5, 0.8333, 0.4192], ["C", 0.5, 0.3333, 0.4192], ["C", 0.6667, 0.6667, 0.4192], ["C", 0.8333, 0.0, 0.4192], ["C", 0.6667, 0.1667, 0.4192], ["C", 0.8333, 0.5, 0.4192], ["C", 0.0, 0.8333, 0.4192], ["C", 0.0, 0.3333, 0.4192], ["Si", 0.1667, 0.6667, 0.3828], ["Si", 0.3333, 0.0, 0.3828], ["Si", 0.1667, 0.1667, 0.3828], ["Si", 0.3333, 0.5, 0.3828], ["Si", 0.5, 0.8333, 0.3828], ["Si", 0.5, 0.3333, 0.3828], ["Si", 0.6667, 0.6667, 0.3828], ["Si", 0.8333, 0.0, 0.3828], ["Si", 0.6667, 0.1667, 0.3828], ["Si", 0.8333, 0.5, 0.3828], ["Si", 0.0, 0.8333, 0.3828], ["Si", 0.0, 0.3333, 0.3828], ["C", 1.0, 0.5, 0.3708], ["C", 0.1667, 0.8333, 0.3708], ["C", 0.0, 0.0, 0.3708], ["C", 0.1667, 0.3333, 0.3708], ["C", 0.3333, 0.6667, 0.3708], ["C", 0.3333, 0.1667, 0.3708], ["C", 0.5, 0.5, 0.3708], ["C", 0.6667, 0.8333, 0.3708], ["C", 0.5, 1.0, 0.3708], ["C", 0.6667, 0.3333, 0.3708], ["C", 0.8333, 0.6667, 0.3708], ["C", 0.8333, 0.1667, 0.3708], ["Si", 1.0, 0.5, 0.3342], ["Si", 0.1667, 0.8333, 0.3342], ["Si", 0.0, 0.0, 0.3342], ["Si", 0.1667, 0.3333, 0.3342], ["Si", 0.3333, 0.6667, 0.3342], ["Si", 0.3333, 0.1667, 0.3342], ["Si", 0.5, 0.5, 0.3342], ["Si", 0.6667, 0.8333, 0.3342], ["Si", 0.5, 1.0, 0.3342], ["Si", 0.6667, 0.3333, 0.3342], ["Si", 0.8333, 0.6667, 0.3342], ["Si", 0.8333, 0.1667, 0.3342], ["C", 0.1667, 0.6667, 0.3221], ["C", 0.3333, 0.0, 0.3221], ["C", 0.1667, 0.1667, 0.3221], ["C", 0.3333, 0.5, 0.3221], ["C", 0.5, 0.8333, 0.3221], ["C", 0.5, 0.3333, 0.3221], ["C", 0.6667, 0.6667, 0.3221], ["C", 0.8333, 0.0, 0.3221], ["C", 0.6667, 0.1667, 0.3221], ["C", 0.8333, 0.5, 0.3221], ["C", 0.0, 0.8333, 0.3221], ["C", 0.0, 0.3333, 0.3221], ["H", 0.1667, 0.6667, 0.3014], ["H", 0.3333, 0.0, 0.3014], ["H", 0.1667, 0.1667, 0.3014], ["H", 0.3333, 0.5, 0.3014], ["H", 0.5, 0.8333, 0.3014], ["H", 0.5, 0.3333, 0.3014], ["H", 0.6667, 0.6667, 0.3014], ["H", 0.8333, 0.0, 0.3014], ["H", 0.6667, 0.1667, 0.3014], ["H", 0.8333, 0.5, 0.3014], ["H", 0.0, 0.8333, 0.3014], ["H", 0.0, 0.3333, 0.3014], ["Si", 0.9987, 0.5015, 0.9992], ["Si", 0.1676, 0.8359, 0.0075], ["Si", 0.0015, 0.0061, 0.9982], ["Si", 0.165, 0.335, 0.9996], ["Si", 0.3366, 0.6702, 0.0008], ["Si", 0.3322, 0.1681, 0.998], ["Si", 0.4984, 0.5042, 0.9989], ["Si", 0.6692, 0.8359, 0.0], ["Si", 0.5015, 0.0022, 0.0003], ["Si", 0.665, 0.3355, 0.9998], ["Si", 0.8308, 0.6658, 0.9983], ["Si", 0.8326, 0.1708, 0.9977], ["C", 0.1664, 0.6671, 0.0122], ["C", 0.3348, 0.0035, 0.0125], ["C", 0.1674, 0.1686, 0.0115], ["C", 0.3325, 0.5021, 0.0122], ["C", 0.5013, 0.8358, 0.0127], ["C", 0.4977, 0.3349, 0.0113], ["C", 0.6678, 0.6682, 0.012], ["C", 0.8355, 0.0051, 0.0113], ["C", 0.6666, 0.1692, 0.0118], ["C", 0.8339, 0.5023, 0.0118], ["C", 0.9987, 0.8351, 0.0112], ["C", 0.9983, 0.3357, 0.0117], ["Si", 0.1664, 0.6655, 0.0493], ["Si", 0.3344, 0.0018, 0.0493], ["Si", 0.1668, 0.1674, 0.0479], ["Si", 0.3337, 0.5001, 0.0484], ["Si", 0.5008, 0.8337, 0.0487], ["Si", 0.4993, 0.3338, 0.0479], ["Si", 0.6666, 0.6663, 0.0482], ["Si", 0.8341, 0.0019, 0.0479], ["Si", 0.6674, 0.1672, 0.0482], ["Si", 0.8329, 0.4999, 0.0482], ["Si", 0.9985, 0.8337, 0.0488], ["Si", 0.9989, 0.333, 0.0481], ["C", 0.1667, 0.5, 0.0606], ["C", 0.3333, 0.8333, 0.0606], ["C", 0.1667, 1.0, 0.0606], ["C", 0.3333, 0.3333, 0.0606], ["C", 0.5, 0.6667, 0.0606], ["C", 0.5, 0.1667, 0.0606], ["C", 0.6667, 0.5, 0.0606], ["C", 0.8333, 0.8333, 0.0606], ["C", 0.6667, 1.0, 0.0606], ["C", 0.8333, 0.3333, 0.0606], ["C", 0.0, 0.6667, 0.0606], ["C", 0.0, 0.1667, 0.0606], ["Si", 0.1667, 0.5, 0.0971], ["Si", 0.3333, 0.8333, 0.0971], ["Si", 0.1667, 1.0, 0.0971], ["Si", 0.3333, 0.3333, 0.0971], ["Si", 0.5, 0.6667, 0.0971], ["Si", 0.5, 0.1667, 0.0971], ["Si", 0.6667, 0.5, 0.0971], ["Si", 0.8333, 0.8333, 0.0971], ["Si", 0.6667, 1.0, 0.0971], ["Si", 0.8333, 0.3333, 0.0971], ["Si", 0.0, 0.6667, 0.0971], ["Si", 0.0, 0.1667, 0.0971], ["C", 0.1667, 0.6667, 0.1093], ["C", 0.3333, 0.0, 0.1093], ["C", 0.1667, 0.1667, 0.1093], ["C", 0.3333, 0.5, 0.1093], ["C", 0.5, 0.8333, 0.1093], ["C", 0.5, 0.3333, 0.1093], ["C", 0.6667, 0.6667, 0.1093], ["C", 0.8333, 0.0, 0.1093], ["C", 0.6667, 0.1667, 0.1093], ["C", 0.8333, 0.5, 0.1093], ["C", 0.0, 0.8333, 0.1093], ["C", 0.0, 0.3333, 0.1093], ["Si", 0.1667, 0.6667, 0.1457], ["Si", 0.3333, 0.0, 0.1457], ["Si", 0.1667, 0.1667, 0.1457], ["Si", 0.3333, 0.5, 0.1457], ["Si", 0.5, 0.8333, 0.1457], ["Si", 0.5, 0.3333, 0.1457], ["Si", 0.6667, 0.6667, 0.1457], ["Si", 0.8333, 0.0, 0.1457], ["Si", 0.6667, 0.1667, 0.1457], ["Si", 0.8333, 0.5, 0.1457], ["Si", 0.0, 0.8333, 0.1457], ["Si", 0.0, 0.3333, 0.1457], ["C", 1.0, 0.5, 0.1577], ["C", 0.1667, 0.8333, 0.1577], ["C", 0.0, 0.0, 0.1577], ["C", 0.1667, 0.3333, 0.1577], ["C", 0.3333, 0.6667, 0.1577], ["C", 0.3333, 0.1667, 0.1577], ["C", 0.5, 0.5, 0.1577], ["C", 0.6667, 0.8333, 0.1577], ["C", 0.5, 1.0, 0.1577], ["C", 0.6667, 0.3333, 0.1577], ["C", 0.8333, 0.6667, 0.1577], ["C", 0.8333, 0.1667, 0.1577], ["Si", 1.0, 0.5, 0.1942], ["Si", 0.1667, 0.8333, 0.1942], ["Si", 0.0, 0.0, 0.1942], ["Si", 0.1667, 0.3333, 0.1942], ["Si", 0.3333, 0.6667, 0.1942], ["Si", 0.3333, 0.1667, 0.1942], ["Si", 0.5, 0.5, 0.1942], ["Si", 0.6667, 0.8333, 0.1942], ["Si", 0.5, 1.0, 0.1942], ["Si", 0.6667, 0.3333, 0.1942], ["Si", 0.8333, 0.6667, 0.1942], ["Si", 0.8333, 0.1667, 0.1942], ["C", 0.1667, 0.6667, 0.2064], ["C", 0.3333, 0.0, 0.2064], ["C", 0.1667, 0.1667, 0.2064], ["C", 0.3333, 0.5, 0.2064], ["C", 0.5, 0.8333, 0.2064], ["C", 0.5, 0.3333, 0.2064], ["C", 0.6667, 0.6667, 0.2064], ["C", 0.8333, 0.0, 0.2064], ["C", 0.6667, 0.1667, 0.2064], ["C", 0.8333, 0.5, 0.2064], ["C", 0.0, 0.8333, 0.2064], ["C", 0.0, 0.3333, 0.2064], ["H", 0.1667, 0.6667, 0.227], ["H", 0.3333, 0.0, 0.227], ["H", 0.1667, 0.1667, 0.227], ["H", 0.3333, 0.5, 0.227], ["H", 0.5, 0.8333, 0.227], ["H", 0.5, 0.3333, 0.227], ["H", 0.6667, 0.6667, 0.227], ["H", 0.8333, 0.0, 0.227], ["H", 0.6667, 0.1667, 0.227], ["H", 0.8333, 0.5, 0.227], ["H", 0.0, 0.8333, 0.227], ["H", 0.0, 0.3333, 0.227], ["Mg", 0.2616, 0.4784, 0.7745], ["Mg", 0.1792, 0.5098, 0.9517], ["O", 0.7604, 0.3664, 0.9158], ["Ba", 0.4774, 0.3805, 0.6563], ["O", 0.7366, 0.071, 0.7519], ["O", 0.6803, 0.8241, 0.5587], ["O", 0.1712, 0.5413, 0.6266], ["O", 0.3306, 0.152, 0.9671], ["O", 0.706, 0.3407, 0.5604], ["O", 0.5495, 0.4849, 0.9193], ["Mg", 0.1648, 0.9339, 0.8285], ["Ba", 0.5451, 0.7365, 0.7038], ["O", 0.2822, 0.2575, 0.6194], ["O", 0.3386, 0.681, 0.5622], ["Ba", 0.3505, 0.3379, 0.7235], ["O", 0.0765, 0.0211, 0.9032], ["Ba", 0.2644, 0.919, 0.686], ["Ba", 0.2844, 0.8197, 0.598], ["O", 0.3193, 0.1636, 0.5603], ["O", 0.2677, 0.1838, 0.6859], ["O", 0.0374, 0.6746, 0.6834], ["O", 0.3213, 0.5322, 0.6794], ["Ba", 0.6058, 0.4224, 0.8802], ["O", 0.0121, 0.5354, 0.5604], ["Ba", 0.0925, 0.0733, 0.5862], ["Ba", 0.7007, 0.6032, 0.7627], ["O", 0.9032, 0.3357, 0.8225], ["O", 0.5951, 0.5216, 0.7085], ["O", 0.4611, 0.8442, 0.8178], ["Ba", 0.7964, 0.4639, 0.7027], ["O", 0.627, 0.684, 0.6127], ["O", 0.465, 0.607, 0.7656], ["Ba", 0.695, 0.1018, 0.658], ["O", 0.2708, 0.5145, 0.9201], ["O", 0.4927, 0.997, 0.9693], ["Ba", 0.1094, 0.2639, 0.656], ["O", 0.8865, 0.5221, 0.7471], ["O", 0.8294, 0.1826, 0.9662], ["Ba", 0.344, 0.7371, 0.8882], ["O", 0.8825, 0.0849, 0.6235], ["Ba", 0.089, 0.8462, 0.9428], ["O", 0.6697, 0.3245, 0.6402], ["Ba", 0.5186, 0.2714, 0.5919], ["O", 0.8328, 0.6631, 0.967], ["Mg", 0.2473, 0.735, 0.8241], ["Mg", 0.1136, 0.4411, 0.8189], ["Ba", 0.9284, 0.3316, 0.5896], ["O", 0.0493, 0.7307, 0.8197], ["O", 0.132, 0.3367, 0.7483], ["Ba", 0.1159, 0.1912, 0.8621], ["O", 0.5009, 0.5118, 0.9677], ["O", 0.2875, 0.0236, 0.7981], ["Ba", 0.511, 0.148, 0.9314], ["O", 0.0173, 0.7562, 0.6113], ["O", 0.0095, 0.5095, 0.9673], ["Ba", 0.8386, 0.8364, 0.642], ["O", 0.829, 0.6751, 0.5585], ["O", 0.1509, 0.8478, 0.5599], ["O", 0.495, 0.0075, 0.5628], ["O", 0.413, 0.8607, 0.6512], ["Ba", 0.1013, 0.7582, 0.7693], ["Ba", 0.4908, 0.8713, 0.7658], ["Ba", 0.3365, 0.4962, 0.5946], ["Mg", 0.8851, 0.7805, 0.8182], ["Mg", 0.2434, 0.0023, 0.8858], ["O", 0.2803, 0.9124, 0.8546], ["Mg", 0.4752, 0.6024, 0.9327], ["O", 0.1622, 0.3413, 0.9687], ["Ba", 0.6502, 0.9501, 0.5931], ["O", 0.3323, 0.6758, 0.9693], ["Ba", 0.1398, 0.544, 0.7144], ["Ba", 0.828, 0.9846, 0.9324], ["O", 0.8303, 0.1337, 0.56], ["O", 0.196, 0.5713, 0.848], ["Ba", 0.096, 0.1065, 0.7867], ["O", 0.7642, 0.9249, 0.6817], ["Mg", 0.6711, 0.6636, 0.5773], ["O", 0.1858, 0.5938, 0.7909], ["O", 0.5147, 0.495, 0.5609], ["Ba", 0.256, 0.2649, 0.9303], ["Ba", 0.9466, 0.5458, 0.6423], ["O", 0.3593, 0.2116, 0.8772], ["O", 0.9107, 0.2941, 0.6873], ["Ba", 0.9304, 0.5302, 0.851], ["Ba", 0.5003, 0.0834, 0.828], ["O", 0.6716, 0.3452, 0.9684], ["Mg", 0.3104, 0.6534, 0.653], ["O", 0.8974, 0.8205, 0.7807], ["Mg", 0.9849, 0.6866, 0.5763], ["O", 0.6619, 0.8373, 0.9692], ["O", 0.2974, 0.9146, 0.9133], ["O", 0.004, 0.0008, 0.9672], ["O", 0.5531, 0.8058, 0.9207], ["Ba", 0.9087, 0.1052, 0.7181], ["Ba", 0.8829, 0.3185, 0.7727], ["Mg", 0.4972, 0.8397, 0.9538], ["O", 0.3299, 0.8068, 0.7243], ["O", 0.7143, 0.6124, 0.8334], ["O", 0.1462, 0.3187, 0.562], ["Mg", 0.8379, 0.355, 0.949], ["Ba", 0.4793, 0.6122, 0.8217], ["O", 0.2319, 0.3614, 0.8074], ["Mg", 0.664, 0.5037, 0.9494], ["O", 0.0179, 0.9868, 0.8317]]}, "structure_after_r2scan": {"lattice_angstrom": [[9.228, 5.328, 0.0], [-9.228, 5.328, 0.0], [0.0, 0.0, 51.857]], "sites_fractional": [["Si", 0.003, 0.5067, 0.529], ["Si", 0.1679, 0.8368, 0.5292], ["Si", 0.9982, 0.9986, 0.5196], ["Si", 0.1604, 0.3316, 0.5302], ["Si", 0.3355, 0.6681, 0.531], ["Si", 0.334, 0.166, 0.5289], ["Si", 0.4999, 0.4945, 0.5289], ["Si", 0.6656, 0.8292, 0.5277], ["Si", 0.4988, 0.001, 0.531], ["Si", 0.6747, 0.3349, 0.5296], ["Si", 0.8286, 0.6655, 0.5271], ["Si", 0.8307, 0.162, 0.529], ["C", 0.1703, 0.6706, 0.517], ["C", 0.3334, 0.0001, 0.5169], ["C", 0.166, 0.1677, 0.5164], ["C", 0.3314, 0.4974, 0.5181], ["C", 0.5005, 0.8346, 0.5175], ["C", 0.5024, 0.3306, 0.5168], ["C", 0.663, 0.6632, 0.5154], ["C", 0.8312, 0.9979, 0.5152], ["C", 0.6662, 0.1644, 0.5171], ["C", 0.8357, 0.5028, 0.516], ["C", 0.9992, 0.8317, 0.5156], ["C", 0.9971, 0.3339, 0.5174], ["Si", 0.1683, 0.6677, 0.4806], ["Si", 0.3344, 0.9998, 0.4805], ["Si", 0.1675, 0.1679, 0.4792], ["Si", 0.3326, 0.4999, 0.481], ["Si", 0.4992, 0.8332, 0.4808], ["Si", 0.5011, 0.3325, 0.4805], ["Si", 0.665, 0.665, 0.4796], ["Si", 0.8319, 0.9997, 0.4787], ["Si", 0.6661, 0.1663, 0.4807], ["Si", 0.8332, 0.4997, 0.48], ["Si", 0.0, 0.8321, 0.4788], ["Si", 0.9993, 0.3343, 0.4806], ["C", 0.1667, 0.5, 0.4679], ["C", 0.3333, 0.8333, 0.4679], ["C", 0.1667, 1.0, 0.4679], ["C", 0.3333, 0.3333, 0.4679], ["C", 0.5, 0.6667, 0.4679], ["C", 0.5, 0.1667, 0.4679], ["C", 0.6667, 0.5, 0.4679], ["C", 0.8333, 0.8333, 0.4679], ["C", 0.6667, 1.0, 0.4679], ["C", 0.8333, 0.3333, 0.4679], ["C", 0.0, 0.6667, 0.4679], ["C", 0.0, 0.1667, 0.4679], ["Si", 0.1667, 0.5, 0.4313], ["Si", 0.3333, 0.8333, 0.4313], ["Si", 0.1667, 1.0, 0.4313], ["Si", 0.3333, 0.3333, 0.4313], ["Si", 0.5, 0.6667, 0.4313], ["Si", 0.5, 0.1667, 0.4313], ["Si", 0.6667, 0.5, 0.4313], ["Si", 0.8333, 0.8333, 0.4313], ["Si", 0.6667, 1.0, 0.4313], ["Si", 0.8333, 0.3333, 0.4313], ["Si", 0.0, 0.6667, 0.4313], ["Si", 0.0, 0.1667, 0.4313], ["C", 0.1667, 0.6667, 0.4192], ["C", 0.3333, 0.0, 0.4192], ["C", 0.1667, 0.1667, 0.4192], ["C", 0.3333, 0.5, 0.4192], ["C", 0.5, 0.8333, 0.4192], ["C", 0.5, 0.3333, 0.4192], ["C", 0.6667, 0.6667, 0.4192], ["C", 0.8333, 0.0, 0.4192], ["C", 0.6667, 0.1667, 0.4192], ["C", 0.8333, 0.5, 0.4192], ["C", 0.0, 0.8333, 0.4192], ["C", 0.0, 0.3333, 0.4192], ["Si", 0.1667, 0.6667, 0.3828], ["Si", 0.3333, 0.0, 0.3828], ["Si", 0.1667, 0.1667, 0.3828], ["Si", 0.3333, 0.5, 0.3828], ["Si", 0.5, 0.8333, 0.3828], ["Si", 0.5, 0.3333, 0.3828], ["Si", 0.6667, 0.6667, 0.3828], ["Si", 0.8333, 0.0, 0.3828], ["Si", 0.6667, 0.1667, 0.3828], ["Si", 0.8333, 0.5, 0.3828], ["Si", 0.0, 0.8333, 0.3828], ["Si", 0.0, 0.3333, 0.3828], ["C", 1.0, 0.5, 0.3708], ["C", 0.1667, 0.8333, 0.3708], ["C", 0.0, 0.0, 0.3708], ["C", 0.1667, 0.3333, 0.3708], ["C", 0.3333, 0.6667, 0.3708], ["C", 0.3333, 0.1667, 0.3708], ["C", 0.5, 0.5, 0.3708], ["C", 0.6667, 0.8333, 0.3708], ["C", 0.5, 1.0, 0.3708], ["C", 0.6667, 0.3333, 0.3708], ["C", 0.8333, 0.6667, 0.3708], ["C", 0.8333, 0.1667, 0.3708], ["Si", 1.0, 0.5, 0.3342], ["Si", 0.1667, 0.8333, 0.3342], ["Si", 0.0, 0.0, 0.3342], ["Si", 0.1667, 0.3333, 0.3342], ["Si", 0.3333, 0.6667, 0.3342], ["Si", 0.3333, 0.1667, 0.3342], ["Si", 0.5, 0.5, 0.3342], ["Si", 0.6667, 0.8333, 0.3342], ["Si", 0.5, 1.0, 0.3342], ["Si", 0.6667, 0.3333, 0.3342], ["Si", 0.8333, 0.6667, 0.3342], ["Si", 0.8333, 0.1667, 0.3342], ["C", 0.1667, 0.6667, 0.3221], ["C", 0.3333, 0.0, 0.3221], ["C", 0.1667, 0.1667, 0.3221], ["C", 0.3333, 0.5, 0.3221], ["C", 0.5, 0.8333, 0.3221], ["C", 0.5, 0.3333, 0.3221], ["C", 0.6667, 0.6667, 0.3221], ["C", 0.8333, 0.0, 0.3221], ["C", 0.6667, 0.1667, 0.3221], ["C", 0.8333, 0.5, 0.3221], ["C", 0.0, 0.8333, 0.3221], ["C", 0.0, 0.3333, 0.3221], ["H", 0.1667, 0.6667, 0.3014], ["H", 0.3333, 0.0, 0.3014], ["H", 0.1667, 0.1667, 0.3014], ["H", 0.3333, 0.5, 0.3014], ["H", 0.5, 0.8333, 0.3014], ["H", 0.5, 0.3333, 0.3014], ["H", 0.6667, 0.6667, 0.3014], ["H", 0.8333, 0.0, 0.3014], ["H", 0.6667, 0.1667, 0.3014], ["H", 0.8333, 0.5, 0.3014], ["H", 0.0, 0.8333, 0.3014], ["H", 0.0, 0.3333, 0.3014], ["Si", 0.9988, 0.5, 0.9992], ["Si", 0.1682, 0.8349, 0.0085], ["Si", 0.0024, 0.0058, 0.9984], ["Si", 0.165, 0.3336, 0.9997], ["Si", 0.3364, 0.6696, 0.0009], ["Si", 0.3329, 0.167, 0.9984], ["Si", 0.4972, 0.5025, 0.999], ["Si", 0.6682, 0.8341, 0.9999], ["Si", 0.5014, 0.0002, 0.0005], ["Si", 0.6663, 0.3346, 0.9996], ["Si", 0.8324, 0.6663, 0.999], ["Si", 0.8324, 0.1683, 0.998], ["C", 0.166, 0.6659, 0.0123], ["C", 0.3351, 0.0024, 0.0126], ["C", 0.1682, 0.1683, 0.0116], ["C", 0.3322, 0.5012, 0.0122], ["C", 0.5014, 0.8346, 0.0128], ["C", 0.4991, 0.3345, 0.0111], ["C", 0.6673, 0.6669, 0.0118], ["C", 0.835, 0.0029, 0.0112], ["C", 0.6667, 0.1683, 0.0117], ["C", 0.8342, 0.5013, 0.0117], ["C", 0.9997, 0.8351, 0.0115], ["C", 0.9983, 0.3342, 0.0117], ["Si", 0.1662, 0.6652, 0.0495], ["Si", 0.3345, 0.0015, 0.0494], ["Si", 0.1669, 0.1675, 0.048], ["Si", 0.3338, 0.5, 0.0483], ["Si", 0.501, 0.8334, 0.0487], ["Si", 0.4995, 0.3338, 0.0478], ["Si", 0.6663, 0.666, 0.0481], ["Si", 0.834, 0.0015, 0.0478], ["Si", 0.6674, 0.167, 0.0481], ["Si", 0.8329, 0.4994, 0.0482], ["Si", 0.9988, 0.8336, 0.0491], ["Si", 0.9987, 0.3327, 0.048], ["C", 0.1667, 0.5, 0.0606], ["C", 0.3333, 0.8333, 0.0606], ["C", 0.1667, 1.0, 0.0606], ["C", 0.3333, 0.3333, 0.0606], ["C", 0.5, 0.6667, 0.0606], ["C", 0.5, 0.1667, 0.0606], ["C", 0.6667, 0.5, 0.0606], ["C", 0.8333, 0.8333, 0.0606], ["C", 0.6667, 1.0, 0.0606], ["C", 0.8333, 0.3333, 0.0606], ["C", 0.0, 0.6667, 0.0606], ["C", 0.0, 0.1667, 0.0606], ["Si", 0.1667, 0.5, 0.0971], ["Si", 0.3333, 0.8333, 0.0971], ["Si", 0.1667, 1.0, 0.0971], ["Si", 0.3333, 0.3333, 0.0971], ["Si", 0.5, 0.6667, 0.0971], ["Si", 0.5, 0.1667, 0.0971], ["Si", 0.6667, 0.5, 0.0971], ["Si", 0.8333, 0.8333, 0.0971], ["Si", 0.6667, 1.0, 0.0971], ["Si", 0.8333, 0.3333, 0.0971], ["Si", 0.0, 0.6667, 0.0971], ["Si", 0.0, 0.1667, 0.0971], ["C", 0.1667, 0.6667, 0.1093], ["C", 0.3333, 0.0, 0.1093], ["C", 0.1667, 0.1667, 0.1093], ["C", 0.3333, 0.5, 0.1093], ["C", 0.5, 0.8333, 0.1093], ["C", 0.5, 0.3333, 0.1093], ["C", 0.6667, 0.6667, 0.1093], ["C", 0.8333, 0.0, 0.1093], ["C", 0.6667, 0.1667, 0.1093], ["C", 0.8333, 0.5, 0.1093], ["C", 0.0, 0.8333, 0.1093], ["C", 0.0, 0.3333, 0.1093], ["Si", 0.1667, 0.6667, 0.1457], ["Si", 0.3333, 0.0, 0.1457], ["Si", 0.1667, 0.1667, 0.1457], ["Si", 0.3333, 0.5, 0.1457], ["Si", 0.5, 0.8333, 0.1457], ["Si", 0.5, 0.3333, 0.1457], ["Si", 0.6667, 0.6667, 0.1457], ["Si", 0.8333, 0.0, 0.1457], ["Si", 0.6667, 0.1667, 0.1457], ["Si", 0.8333, 0.5, 0.1457], ["Si", 0.0, 0.8333, 0.1457], ["Si", 0.0, 0.3333, 0.1457], ["C", 1.0, 0.5, 0.1577], ["C", 0.1667, 0.8333, 0.1577], ["C", 0.0, 0.0, 0.1577], ["C", 0.1667, 0.3333, 0.1577], ["C", 0.3333, 0.6667, 0.1577], ["C", 0.3333, 0.1667, 0.1577], ["C", 0.5, 0.5, 0.1577], ["C", 0.6667, 0.8333, 0.1577], ["C", 0.5, 1.0, 0.1577], ["C", 0.6667, 0.3333, 0.1577], ["C", 0.8333, 0.6667, 0.1577], ["C", 0.8333, 0.1667, 0.1577], ["Si", 1.0, 0.5, 0.1942], ["Si", 0.1667, 0.8333, 0.1942], ["Si", 0.0, 0.0, 0.1942], ["Si", 0.1667, 0.3333, 0.1942], ["Si", 0.3333, 0.6667, 0.1942], ["Si", 0.3333, 0.1667, 0.1942], ["Si", 0.5, 0.5, 0.1942], ["Si", 0.6667, 0.8333, 0.1942], ["Si", 0.5, 1.0, 0.1942], ["Si", 0.6667, 0.3333, 0.1942], ["Si", 0.8333, 0.6667, 0.1942], ["Si", 0.8333, 0.1667, 0.1942], ["C", 0.1667, 0.6667, 0.2064], ["C", 0.3333, 0.0, 0.2064], ["C", 0.1667, 0.1667, 0.2064], ["C", 0.3333, 0.5, 0.2064], ["C", 0.5, 0.8333, 0.2064], ["C", 0.5, 0.3333, 0.2064], ["C", 0.6667, 0.6667, 0.2064], ["C", 0.8333, 0.0, 0.2064], ["C", 0.6667, 0.1667, 0.2064], ["C", 0.8333, 0.5, 0.2064], ["C", 0.0, 0.8333, 0.2064], ["C", 0.0, 0.3333, 0.2064], ["H", 0.1667, 0.6667, 0.227], ["H", 0.3333, 0.0, 0.227], ["H", 0.1667, 0.1667, 0.227], ["H", 0.3333, 0.5, 0.227], ["H", 0.5, 0.8333, 0.227], ["H", 0.5, 0.3333, 0.227], ["H", 0.6667, 0.6667, 0.227], ["H", 0.8333, 0.0, 0.227], ["H", 0.6667, 0.1667, 0.227], ["H", 0.8333, 0.5, 0.227], ["H", 0.0, 0.8333, 0.227], ["H", 0.0, 0.3333, 0.227], ["Mg", 0.2925, 0.4507, 0.7721], ["Mg", 0.183, 0.508, 0.9519], ["O", 0.7764, 0.3348, 0.9133], ["Ba", 0.4788, 0.3311, 0.6568], ["O", 0.742, 0.0447, 0.7511], ["O", 0.6823, 0.8262, 0.5586], ["O", 0.1763, 0.5229, 0.6268], ["O", 0.3329, 0.1485, 0.9675], ["O", 0.7008, 0.3417, 0.5605], ["O", 0.5846, 0.5038, 0.919], ["Mg", 0.2011, 0.9091, 0.8306], ["Ba", 0.5667, 0.6727, 0.7052], ["O", 0.2762, 0.2297, 0.6187], ["O", 0.3402, 0.6723, 0.5623], ["Ba", 0.3682, 0.276, 0.7261], ["O", 0.0812, 0.0033, 0.9038], ["Ba", 0.2586, 0.8784, 0.6868], ["Ba", 0.2746, 0.7928, 0.5982], ["O", 0.318, 0.1651, 0.5597], ["O", 0.265, 0.1426, 0.6874], ["O", 0.036, 0.6295, 0.6879], ["O", 0.3432, 0.5189, 0.6769], ["Ba", 0.6278, 0.4069, 0.8827], ["O", 0.0109, 0.5269, 0.5604], ["Ba", 0.0872, 0.0646, 0.5839], ["Ba", 0.7089, 0.5623, 0.7745], ["O", 0.9381, 0.2887, 0.8231], ["O", 0.5873, 0.4455, 0.7017], ["O", 0.4771, 0.802, 0.8174], ["Ba", 0.8075, 0.4193, 0.7078], ["O", 0.6202, 0.6855, 0.6114], ["O", 0.4826, 0.575, 0.7563], ["Ba", 0.6971, 0.0678, 0.659], ["O", 0.2783, 0.5085, 0.9205], ["O", 0.4921, 0.9923, 0.9695], ["Ba", 0.1154, 0.2413, 0.6547], ["O", 0.8733, 0.4792, 0.7541], ["O", 0.8288, 0.1768, 0.9664], ["Ba", 0.3474, 0.7279, 0.8888], ["O", 0.8845, 0.067, 0.6242], ["Ba", 0.0955, 0.8434, 0.9451], ["O", 0.6816, 0.2867, 0.638], ["Ba", 0.5113, 0.2324, 0.5913], ["O", 0.8378, 0.6676, 0.9677], ["Mg", 0.2626, 0.6908, 0.8198], ["Mg", 0.1458, 0.4032, 0.8175], ["Ba", 0.9247, 0.3261, 0.5899], ["O", 0.0806, 0.7036, 0.8227], ["O", 0.1525, 0.2954, 0.7486], ["Ba", 0.1167, 0.1592, 0.8644], ["O", 0.4969, 0.5066, 0.9675], ["O", 0.3185, 0.9861, 0.7988], ["Ba", 0.5158, 0.143, 0.9326], ["O", 0.0035, 0.718, 0.6125], ["O", 0.0104, 0.5076, 0.9671], ["Ba", 0.8378, 0.8126, 0.6394], ["O", 0.8309, 0.6784, 0.5585], ["O", 0.1467, 0.8412, 0.5604], ["O", 0.4921, 0.0043, 0.5626], ["O", 0.4124, 0.8459, 0.6486], ["Ba", 0.1109, 0.7166, 0.7666], ["Ba", 0.5017, 0.8372, 0.7638], ["Ba", 0.3354, 0.4729, 0.5934], ["Mg", 0.9219, 0.7591, 0.8193], ["Mg", 0.2634, 0.9981, 0.8885], ["O", 0.3274, 0.9281, 0.8583], ["Mg", 0.4844, 0.6001, 0.932], ["O", 0.1621, 0.3386, 0.9686], ["Ba", 0.6463, 0.9454, 0.5931], ["O", 0.33, 0.6752, 0.9694], ["Ba", 0.168, 0.5082, 0.7119], ["Ba", 0.8298, 0.9815, 0.9336], ["O", 0.8281, 0.1332, 0.5598], ["O", 0.2224, 0.539, 0.8463], ["Ba", 0.1351, 0.078, 0.7879], ["O", 0.7698, 0.8853, 0.6824], ["Mg", 0.6672, 0.6605, 0.5763], ["O", 0.2043, 0.5545, 0.7893], ["O", 0.5145, 0.493, 0.5601], ["Ba", 0.2568, 0.2569, 0.9316], ["Ba", 0.9495, 0.5167, 0.6448], ["O", 0.3711, 0.2122, 0.8846], ["O", 0.9254, 0.265, 0.6895], ["Ba", 0.9513, 0.4833, 0.8501], ["Ba", 0.5352, 0.0469, 0.8271], ["O", 0.6767, 0.3461, 0.9678], ["Mg", 0.3369, 0.64, 0.6501], ["O", 0.9291, 0.7974, 0.7818], ["Mg", 0.9788, 0.6735, 0.5762], ["O", 0.6583, 0.8327, 0.9689], ["O", 0.3042, 0.8999, 0.9161], ["O", 0.0078, 0.0009, 0.9674], ["O", 0.5561, 0.8024, 0.92], ["Ba", 0.9178, 0.065, 0.7174], ["Ba", 0.9076, 0.2789, 0.7725], ["Mg", 0.4932, 0.8348, 0.953], ["O", 0.3124, 0.7773, 0.7279], ["O", 0.7372, 0.583, 0.8283], ["O", 0.1414, 0.3113, 0.5614], ["Mg", 0.8421, 0.3476, 0.9489], ["Ba", 0.491, 0.5793, 0.8285], ["O", 0.2827, 0.3453, 0.8058], ["Mg", 0.6672, 0.5104, 0.9522], ["O", 0.0528, 0.9627, 0.8329]]}, "definitions": "The barrier for holes is the channel's valence edge less the insulator's, and that for electrons is the insulator's conduction edge less the channel's. By our own rule, the glass's valence edge passes over one filled level for every 20 anions, which in oxides usually puts it 0.2 to 0.7 eV under the highest, and with nitrogen can put it further. Its conduction edge passes over up to as many empty levels that are spread over fewer than ten atoms.", "run_times": ["r²SCAN and HSE06 on the channel's crystal (8 atoms): 8 s on 16 vCPUs (Intel Xeon).", "melt, quench and vibrations of the glass with PET-MAD, 6 runs (100 atoms): 1,374 to 1,744 s each on 4 vCPUs (AMD EPYC).", "r²SCAN relaxation of the glass in the DFT code, 6 runs (100 atoms): 311 to 1,390 s each on 16 vCPUs (AMD EPYC, Intel Xeon).", "levels of the glass in the DFT code, once with HSE06 and twice with dielectric-dependent PBE0, 6 runs (100 atoms): 330 to 751 s each on 16 vCPUs (AMD EPYC, Intel Xeon).", "melt and quench of the insulator on the channel with PET-MAD, 10 runs (272 atoms): 622 to 1,940 s each on 16 vCPUs (AMD EPYC, Intel Xeon).", "r²SCAN relaxation of the stack in the DFT code, 10 runs (368 atoms): 231 to 931 s each on 16 vCPUs (AMD EPYC, Intel Xeon)."]}